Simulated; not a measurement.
{"formula": "TiZn2Sn", "space_group": "P4/mmm", "property": "orbital make-up of the electronic states", "method": {"name": "r²SCAN, with Löwdin's projections of the states", "program": "our DFT code", "known_error": "In our tests on 61 crystals, our DFT code and VASP agreed within 0.05 eV on a centre and 1 point on a share nine times in ten, but another choice of orbitals often changes a share by 10 to 60% of itself, and typically moves a centre by 0.1 eV, or by 0.3 for an early metal's d and 0.7 for a metal's p."}, "notes": ["Our DFT code projects the states on free atoms' orbitals, made orthogonal by Löwdin's method, and our own script averages over energy, so counts and shares are approximate.", "A shell's centre is the mean energy of the middle 80% of its filled states, over all its element's atoms, and its marks are the means around their 10% and 90% points. Its count includes its share of the bonds, so a formally empty shell has one too.", "In our tests against measurement (in arXiv:1505.05245 and arXiv:2007.11150), r²SCAN put the d states of Zn and Cd 1.6 to 3.2 eV too high.", "Energies are from the Fermi level, and states are counted down to −17 eV. A shell may have gaps between its marks, so its centre is a mean and needn't be a level. Weight in a distant band can pull a mark far out, and the centre too.", "Densities of states are of both spins, and are converged to about 5%, except beside narrow peaks and in dips. Those at the Fermi level are averaged over about 0.1 eV, so beside a steep edge they take in its tail.", "The rest of the states lies in shells that aren't named, such as most elements' outer s, or in no orbital, as between the atoms. Most metals' empty p shells aren't projected on, so their neighbours' counts and shares take in part of that weight.", "These states are calculated without spin–orbit coupling, which would split Sn 5p.", "The remaining notes are on the crystal's structure and ground state.", "r²SCAN puts grey tin, the reference for Sn, about 0.1 eV per atom too far below white tin, the metal (against the real difference in Mehl et al., arXiv:2010.07168). So a metal's formation energy can be about 0.1 eV too high for each Sn atom, as our fit to measured intermetallics also finds, with a wide scatter. That changes its energy above the hull only where elemental Sn is a competing phase."], "values": {"filled_shells": {"Ti 3d": {"electrons_per_atom": 3.4, "centre_eV": -1.82, "lower_mark_eV": -5.2, "upper_mark_eV": -0.3}, "Zn 3d": {"electrons_per_atom": 10.0, "centre_eV": -7.91, "lower_mark_eV": -8.2, "upper_mark_eV": -7.5}, "Sn 5s": {"electrons_per_atom": 1.5, "centre_eV": -8.58, "lower_mark_eV": -10.7, "upper_mark_eV": -4.2}, "Sn 5p": {"electrons_per_atom": 3.5, "centre_eV": -4.1, "lower_mark_eV": -7.9, "upper_mark_eV": -1.6}}, "states_at_the_fermi_level_per_eV_per_atom": 0.3, "mean_states_per_eV_per_atom_in_ranges_from_the_fermi_level": {"−1.5 to 0 eV": 0.39, "−0.3 to 0 eV": 0.34, "0 to 0.3 eV": 0.26, "0 to 1.5 eV": 0.82}, "shares_at_the_fermi_level_percent": {"Ti 3d": 72, "Sn 5p": 11, "Zn 3d": 1, "the rest": 16}, "states_at_the_fermi_level_per_eV_per_atom_of_its_element": {"Ti 3d": 0.86, "Zn 3d": 0.008, "Sn 5s": 0.003, "Sn 5p": 0.13}}, "structure": {"cell": {"a": 4.024, "c": 4.089}, "sites": [["Ti", "1a", 0, 0, 0], ["Zn", "2e", 0, 0.5, 0.5], ["Sn", "1c", 0.5, 0.5, 0]], "relaxed_in": "r²SCAN", "starting_structure": "a calculated one from the Alexandria database"}, "ground_state": {"method": "r²SCAN", "program": "our DFT code", "energy_above_hull_meV_per_atom": 31, "magnetic_order": "none"}, "notes_on_the_results": {"notes": ["Within 1.5 eV of the Fermi level the density of states, per eV and atom and averaged over about 0.1 eV, is highest (1.54) at +1.15 eV. Within 1.5 eV of the Fermi level it is lowest (0.26) at +0.20 eV."]}, "run_times": {"this_property": ["Our DFT code, r²SCAN single point with density of states (4 atoms, 9×9×9 k-mesh, 16×16×16 k-mesh for the density of states): 21 s on 4 vCPUs (AMD EPYC)."]}}